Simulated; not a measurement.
{"formula": "Ta3N5", "space_group": "Cmcm", "property": "point defect", "of": {"defect": "W on Ta's site", "site": ["Ta", "8f", 0, 0.1334, 0.56]}, "method": {"name": "r²SCAN supercell at one k-point, searched from several starting structures in PBEsol, relaxed in VASP, given its energies by single points in our DFT code, corrected for its size, and set against HSE06's band edges, with VASP's changes of energy in a larger supercell of 160 atoms", "program": "VASP 6.6.1 for the supercells' structures, with our DFT code for their energies, our DFT code for the band edges and the permittivity, and pydefect 0.10.1 for the correction", "known_error": "Twenty donors' levels were 0.15 eV from measured ones on average, but the seven deeper than 0.1 eV were 0.4 off and the worst 1.4; formation energies were 0.5 eV off for Schottky and Frenkel pairs, nearly all in halides, and a like calculation of neutral oxygen vacancies was 0.8 eV off; those tests had no larger supercell. All those tests but the oxygen vacancies' had VASP's energies for the supercells, and not our DFT code's. The cells weren't relaxed again in our DFT code, which would usually change the energies only slightly."}, "notes": ["Where W has a partly filled d or f shell, its levels are less sure, since r²SCAN misplaces such a shell.", "The remaining notes are on the crystal's structure and ground state.", "The gap in r²SCAN is typically 20 to 30% too narrow, by our tests."], "caution": "Some of these results are doubtful; see the notes after them.", "values": {"host_band_gap_eV": 2.24, "stable_charges": [1, 0], "transition_levels": [{"charges": "+1/0", "above_valence_band_eV": 2.16, "below_conduction_band_eV": 0.07}], "formation_energy_with_fermi_level_at_valence_band_top_eV": {"+1": -1.03, "0": 1.13, "-1": 3.6, "-2": 5.97, "-3": 8.74}, "formation_energy_with_fermi_level_in_mid_gap_eV": 0.09, "growth_for_these_energies": {"chemical_potentials_from_elements_at_0_K_eV": {"W": 0.0, "Ta": -1.7}, "in_equilibrium_with": ["elemental W", "solid TaN from the Materials Project"]}, "unpaired_electrons": {"+1": 0, "0": 1}}, "structure": {"cell": {"a": 3.873, "b": 10.26, "c": 10.296}, "sites": [["Ta", "4c", 0, 0.1968, 0.25], ["Ta", "8f", 0, 0.1334, 0.56], ["N", "4c", 0, 0.7631, 0.25], ["N", "8f", 0, 0.047, 0.1188], ["N", "8f", 0, 0.3079, 0.0741]], "relaxed_in": "r²SCAN", "starting_structure": "a measured one from the Crystallography Open Database"}, "ground_state": {"method": "r²SCAN", "program": "our DFT code", "energy_above_hull_meV_per_atom": 0, "magnetic_order": "none"}, "notes_on_the_results": {"notes": ["Charges from +1 to −3 were calculated, in a supercell of 80 atoms whose images lie 10.3 Å apart. There, at one mean-value k-point, away from Γ, VASP relaxed 53 defect structures with PBEsol, and then, with r²SCAN, the best at each charge that the defect held. A relaxation stops, often at its first step in the second functional, once it is predicted to gain under 4 meV more in the first or 8 meV in the second, and that gain is counted. One that runs out of steps may have up to 50 meV left. The size correction (after Kumagai and Oba) uses a static permittivity of 33 to 56 by axis. Each of two sites of Ta had its own search through the charges. The numbers here are for the site Ta2, on which the defect costs least in r²SCAN, to within 0.05 eV, at a charge of 0.", "Aligned by the mean electrostatic potential, HSE06's valence-band top lies 0.43 eV below r²SCAN's, and its conduction-band bottom 0.22 eV above r²SCAN's, whose gap is 1.58 eV with the supercell's settings. These values leave out spin–orbit coupling, which hardly changes the ground state's gap. Unless it is said below, a deep level stays put while those edges move, so its depth changes by that edge's shift.", "The formation energies and levels are from single points in our DFT code with r²SCAN, at the same k-point, on the structures that VASP relaxed: the perfect cell's and the defect's at charges of +1, 0, −1, −2 and −3, and also as the trapped electron distorts it. The elements' energies are our DFT code's too, as the chemical potentials are. The structures, the spins, the orbitals that decide which states count and the changes in the larger supercell are VASP's. So are r²SCAN's own gap and band edges above. Any other structure's energy is VASP's, plus the two codes' difference at the nearest of those charges.", "With r²SCAN, VASP also relaxed the states that are stable or nearly so in a larger supercell, of 160 atoms whose images lie 12.9 Å apart, and corrected them likewise. That changed their energies by +0.01 eV at +1, −0.04 eV at 0, −0.03 eV at 0 with the electron trapped, +0.05 eV at −1 and +0.07 eV at −2. The results include those changes, while the structures and any other state's energy are the first cell's. Counting from the valence-band top, the first cell alone gave (+1/0) at 2.21 eV.", "No negative state was found to be stable in the gap (though the crossing (0/−1) lies only 0.23 eV inside the conduction band).", "At a charge of +1, it has 6 N at 1.83 to 2.32 Å, where Ta had 6 N at 1.95 to 2.26 Å. At a charge of 0, with one unpaired electron and 49% of the atoms' spin on one W, it has 6 N at 1.85 to 2.32 Å, where Ta had 6 N at 1.95 to 2.26 Å.", "By these energies the crystal can't form from N₂ at 1000 K and 1 bar (−1.03 eV for N), so the growth that needs the least of that gas is taken, whether or not it is the best.", "The levels on the other site are only for information, and are from r²SCAN's energies in the first supercell, counted from HSE06's valence-band top. On Ta1 it costs 0.32 eV more in mid-gap, and has (+1/0) at 2.09 eV.", "With the Fermi level less than 1.03 eV above the valence-band top its energy is below zero, so it would form until it had pushed the Fermi level back.", "At a charge of −3, where it isn't stable, the last carriers may be the band's own, which only so small a cell holds near the defect. Only the nearest neighbours are listed, so longer bonds may be left out. An element's sites are numbered in the order in which the structure lists them."]}, "run_times": {"this_property": ["Our DFT code, r²SCAN single point, 8 runs: from 7 s (16 atoms, 48 k-points) to 34 s (80 atoms, 1 k-point, spin-polarised) on 4 vCPUs, summing to 2.7 min.", "Our DFT code, HSE06 single point with band energies (16 atoms, 81 k-points, bands at 10 k-points): 2.4 min on 16 vCPUs (AMD EPYC).", "Our DFT code, r²SCAN single point with band energies, 2 runs (16 atoms, 96 k-points): 10 s (bands at 4 k-points) and 16 s (bands at 15 k-points) on 4 vCPUs.", "Our DFT code, r²SCAN DFPT Γ-point phonons, permittivity and Born charges with their ground state (16 atoms, 80 k-points, further k-points of its own for the field's response): 58 s on 16 vCPUs (Intel Xeon).", "pydefect, finite-size charge corrections, 72 runs: 2 to 6 s each on 4 vCPUs (AMD EPYC), summing to 3.4 min.", "Its runs, timed or not, include those on the perfect crystal, and any on an element, but not those behind its hull of competing phases."]}}